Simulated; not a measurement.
{"formula": "Sc6FeRu5", "space_group": "Immm", "property": "magnetic ground state among collinear orders", "method": {"name": "r²SCAN", "program": "dft", "known_error": "On metals of V to Ni other than oxides and halides in our tests, it told rightly whether a magnet has a net moment or is an antiferromagnet in 82 of 96, made strong magnets' net moments 14% too large on average, and gave moments to 13 of 22 that have no magnetic order. Its competing phases and elements may have used any of our builds. Put on one zero, their energies agreed within 0.13 meV per atom in nine of ten, but about one magnetic run in fifty ended in another state."}, "notes": ["The moments are spins alone, and a site's is that within a sphere whose radius is about 0.4 of its atom's shortest bond.", "A label such as Sc1 counts that element's sites, in the structure's order.", "r²SCAN puts the magnetic metals Cr, Fe and Co too low in energy beside many of their compounds, so one that has been made can seem unstable, most of all where that element is among its competing phases.", "Plain r²SCAN's moments in the antiferromagnetic metals that we tested were about right where the measured ones are large, but 1 to 2 μB too high where those are about 2 μB or less. Plain r²SCAN also gives moments, small or large, to many metals that have no magnetic order."], "caution": "Some of these results are doubtful; see the notes after them.", "structure": {"cell": {"a": 4.488, "b": 6.458, "c": 13.613}, "sites": [["Sc", "4g", 0, 0.26, 0], ["Sc", "8l", 0, 0.245, 0.33], ["Fe", "2b", 0, 0.5, 0.5], ["Ru", "2c", 0.5, 0.5, 0], ["Ru", "4i", 0, 0, 0.1611], ["Ru", "4j", 0.5, 0, 0.3322]], "relaxed_in": "r²SCAN", "starting_structure": "a calculated one from the Alexandria database"}, "values": {"magnetic_order": "antiferromagnetic", "kind_of_order_is_decided_in_this_method": true, "net_moment_μB_per_formula_unit": 0.0, "site_moments_μB": {"Sc1": [0.12, -0.12], "Sc2": [0.04, -0.04], "Fe": [2.78, -2.78], "Ru1": [0.19, -0.19], "Ru2": [0.13, -0.13], "Ru3": [0.05, -0.05]}, "list_of_orders": [{"order": "the ground state's order (spins opposed in none of the Fe–Fe pairs at 4.49 Å, none at 6.46 Å and all at 7.86 Å)", "energy_meV_per_magnetic_atom": -8.6}, {"order": "parallel spins", "energy_meV_per_magnetic_atom": 0}, {"order": "spins opposed in none of the Fe–Fe pairs at 4.49 Å, all at 6.46 Å and half at 7.86 Å", "energy_meV_per_magnetic_atom": 6.3}, {"order": "spins opposed in all of the Fe–Fe pairs at 4.49 Å, none at 6.46 Å and half at 7.86 Å", "energy_meV_per_magnetic_atom": 21}]}, "ground_state": {"method": "r²SCAN", "program": "dft", "energy_above_hull_meV_per_atom": 33}, "notes_on_the_results": {"notes": ["By their coarse meshes of k-points, the list's energies can be several meV off.", "Spins are parallel out to 6.46 Å, and opposed in 2/3 of the Fe–Fe pairs at 7.86 Å and in none at 8.98 Å. The spins form alternating (001) layers, 6.8 Å apart.", "This is the lowest state found from six collinear starts. The list's distances and energies, per Fe, are from rougher runs with fewer k-points, on the structure relaxed from parallel spins. With the full k-points, and relaxed only where that promised a gain, this state lies 6.7 meV per Fe below parallel spins. Relaxing this order promised next to no gain, so its structure is the one to which the parallel start relaxed. The list leaves out further states, from +123 up."]}}